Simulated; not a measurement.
{"formula": "La10OSe14", "space_group": "I4_1/acd", "property": "relaxed structure and ground state", "method": {"name": "PBEsol", "program": "VASP 6.6.1", "in_general": "The crystal is relaxed with density functional theory in VASP, a plane-wave PAW code, using PBEsol, a GGA functional, with spin. DFT starts from a learned potential's guess (PET-MAD or PET-OMat) where that lies near the starting structure, and from the starting structure too where the guess goes far. A few collinear magnetic orders are tried wherever a moment survives, and the relaxation keeps the starting symmetry unless such an order lowers it. All this is at 0 K, for perfectly ordered crystals, without zero-point energy, spin–orbit coupling, a Hubbard U or long-range dispersion forces. VASP gives the energies, forces and stresses, and our own optimiser moves the atoms and the cell, with the stress corrected for the finite cutoff."}, "values": {"volume_Å3_per_atom": 25.86, "density_g_per_cm3": 6.45, "formation_energy_eV_per_atom": -2.16, "band_gap_eV": 1.44, "least_direct_gap_eV": 1.47, "magnetic_order": "none"}, "structure": {"origin_choice": 2, "cell": {"a": 15.759, "c": 20.824}, "sites": [["La", "16f", 0.1332, 0.3832, 0.125], ["La", "32g", 0.0042, 0.3792, 0.3098], ["La", "32g", 0.1306, 0.0266, 0.0474], ["O", "8a", 0, 0.25, 0.375], ["Se", "16e", 0.3567, 0, 0.25], ["Se", "32g", 0.0213, 0.1189, 0.5011], ["Se", "32g", 0.0392, 0.0711, 0.1719], ["Se", "32g", 0.1584, 0.07, 0.9077]], "relaxed_in": "PBEsol", "starting_structure": "a measured one from the Crystallography Open Database", "before_relaxation": {"space_group": "I4_1/acd", "origin_choice": 2, "cell": {"a": 15.92, "c": 21.065}, "sites": [["La", "16f", 0.1333, 0.3833, 0.125], ["La", "32g", 0.0043, 0.3796, 0.3096], ["La", "32g", 0.13, 0.0269, 0.0472], ["O", "8a", 0, 0.25, 0.375], ["Se", "16e", 0.3552, 0, 0.25], ["Se", "32g", 0.0219, 0.1187, 0.5012], ["Se", "32g", 0.0391, 0.071, 0.1717], ["Se", "32g", 0.1578, 0.0705, 0.9073]]}}, "measured": ["The calculation began from the structure of COD 1508488 (Weber et al., Crystals, 2012, doi:10.3390/cryst2031136)."], "notes_on_the_results": {"notes": ["Relaxed La₁₀OSe₁₄: space group I4_1/acd, 100 atoms in the primitive cell, 25.86 Å³ per atom, 6.45 g/cm³", "Neighbours: La1 has 8 Se at 2.98 to 3.19 Å. La2 has 1 O at 2.45 Å and 7 Se at 2.92 to 3.43 Å [1 more Se at 4.00 Å]. La3 has 8 Se (7 at 2.96 to 3.07 and 1 at 3.52 Å) and 1 La at 3.84 Å. O has 4 La at 2.45 Å. Se1 has 6 La (2 at 2.99, 2 at 3.16 and 2 at 3.19 Å). Se2 has 5 La at 2.92 to 3.43 Å. Se3 has 5 La at 2.98 to 3.12 Å. Se4 has 6 La at 3.02 to 3.52 Å.", "Formation energy: −2.160 eV per atom, from double hcp La (space group P6_3/mmc), O₂ molecules and trigonal Se (space group P3_121).", "Magnetism: no moments survive from a start with parallel spins.", "Band gap (PBEsol): 1.44 eV, indirect, from Γ to a point near k = (0, 0, 0.33). At their nearest, the two edges' k-points lie 0.10 Å⁻¹ apart. The least direct gap is 1.47 eV, at Γ. Here k is in the reciprocal axes of the conventional cell."]}, "run_times": {"this_calculation": ["The learned potential PET-MAD, first guess at the structure, which DFT may not use (100 atoms): 20 s on 4 vCPUs (AMD EPYC).", "VASP, PBEsol single point, 2 runs (100 atoms): 81 min (4 k-points, spin-polarised, light settings) and 7.1 h (2×2×2 k-mesh) on 32 vCPUs.", "The learned potential PET-OMat, finite-difference Hessian to precondition DFT's relaxation (100 atoms): 18 s on 4 vCPUs (AMD EPYC).", "VASP, PBEsol relaxation (100 atoms, 4 k-points, 5 steps): 9.1 h on 32 vCPUs (AMD EPYC).", "VASP, PBEsol single point with band energies, unfinished (100 atoms, 4 k-points): 10 h on 32 vCPUs (AMD EPYC).", "VASP, PBEsol single point with band energies (100 atoms, 2×2×2 k-mesh, bands at 39 k-points): 8.1 h on 32 vCPUs (Intel Xeon).", "Together these used 1141 vCPU-hours."]}}